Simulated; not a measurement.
{"formula": "GePS", "space_group": "Pnna", "property": "refractive index and optical absorption", "method": {"name": "r²SCAN+rVV10 by independent particles, moved to HSE06's gap, without excitons, local fields, phonons or spin–orbit coupling", "program": "dft", "known_error": "In our tests on 54 crystals with direct gaps over 1.2 eV, it missed the refractive index measured below the gap by 3% on average, while Abbe numbers were about a quarter too high, and absorption near the edge was often only half the measured."}, "notes": ["Local fields would lower the index and the absorption most for light polarised perpendicular to its layers. In our tests on four layered semiconductors, that index less the one within the layers was 0.2 to 0.6 too high, so a large birefringence may be half the real one, and a small one many times too small or of the wrong sign.", "The onsets share the error of HSE06's gap. In our tests on 150 semiconductors to which it gave 1 to 4 eV, HSE06 missed the measured gap by 0.3 eV on average, and was up to about 1 eV too narrow in ionic ones.", "Coordinates of k are in the reciprocal axes of the conventional cell.", "The remaining notes are on the crystal's structure and ground state.", "The gap in r²SCAN+rVV10 is typically 20 to 30% too narrow, by our tests."], "structure": {"cell": {"a": 4.857, "b": 9.742, "c": 11.387}, "sites": [["Ge", "4c", 0.25, 0, 0.2337], ["Ge", "4d", 0.701, 0.25, 0.25], ["P", "8e", 0.0892, 0.5808, 0.8665], ["S", "8e", 0.0759, 0.6569, 0.3862]], "relaxed_in": "r²SCAN+rVV10", "starting_structure": "a guess, made by putting other elements into another crystal's structure, and relaxing or resizing it with learned potentials"}, "values": {"refractive_index_at_long_wavelengths": 2.76, "electronic_permittivity": 7.6, "refractive_index_at_589_nm": 2.99, "refractive_index_at_589_nm_by_polarisation": {"along a": 2.98, "along b": 3.09, "along c": 2.91}, "birefringence_at_long_wavelengths": 0.146, "birefringence_at_589_nm": 0.173, "abbe_number": null, "onset_of_direct_absorption_at_1_per_μm_eV": 2.69, "onset_above_band_gap_eV": 0.2, "onset_of_direct_absorption_at_10_per_μm_eV": 3.23, "direct_absorption_at_589_nm_per_μm": 0, "efficiency_of_an_ideal_solar_cell_0.5_μm_thick_by_direct_absorption_percent": 8.1}, "ground_state": {"method": "r²SCAN+rVV10", "program": "dft", "energy_above_hull_meV_per_atom": 0, "magnetic_order": "none"}, "notes_on_the_results": {"notes": ["Every transition is moved up by 0.57 eV, which makes the least direct gap 2.67 eV, as in HSE06. The band gap in HSE06 is 2.49 eV, and without phonons nothing is absorbed between the two.", "The transition across r²SCAN+rVV10's least direct gap, at a point near k = (0.28, 0, 0), is weak: its Kane energy 2|p|²/m is 0.69 eV, as a mean over polarisations (0.00 along a, 0.00 along b and 2.1 along c). The first transition at that point whose mean Kane energy is 1 eV or more lies 0.96 eV higher.", "Some polarisation reaches 1 per μm at 2.67 eV, and at 2.80 eV all of them do, a spread of 0.13 eV. By axis, it is first reached at 2.79 eV along a, 2.80 eV along b and 2.67 eV along c.", "Up to 10 eV, the mean ε₂, smoothed, has peaks of 11 at 4.4 eV and 14 at 5.9 eV.", "The mean index rises by 0.2464 from 656 to 486 nm, for an Abbe number of 8.1, which doesn't count, since the crystal absorbs at or near those wavelengths.", "Sunlight (AM1.5G) offers 6.3 mA/cm² above the band gap of 2.49 eV, of which a film 500 nm thick on a mirror, with no reflection at its front, absorbs 4.0 by direct transitions. With only the radiative loss of a perfect absorber with that gap, a film's efficiency would be 8.1%."]}, "run_times": {"this_property": ["HSE06 single point with band energies (24 atoms, 20 k-points, bands at 10 k-points): 50 s on 32 vCPUs (AMD EPYC).", "r²SCAN+rVV10 single point with independent-particle optics, 2 runs (24 atoms, 36 k-points): 58 s (1 k-point for the optics, 40 empty bands) and 12 min (101 empty bands) on 4 vCPUs (AMD EPYC).", "Together these used 80 vCPU-minutes."]}}